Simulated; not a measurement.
{"material": "Al₀.₀₆₂₅Ga₀.₉₃₇₅N/Al₀.₇₅Ga₀.₂₅N on GaN(0001)", "family": "junctions of wurtzite nitrides and oxides", "design": {"substrate": "GaN", "face": "0001", "first": "Al0.0625Ga0.9375N", "second": "Al0.75Ga0.25N"}, "junction": "Al₀.₀₆₂₅Ga₀.₉₃₇₅N/Al₀.₇₅Ga₀.₂₅N on GaN(0001)", "substrate": "GaN", "face": "0001", "method": "VASP. Each layer is strained to the substrate's lattice and relaxed in r²SCAN+rVV10. Its band edges are HSE06's, plus the shift that spin–orbit coupling gives the valence edge in r²SCAN. A superlattice of the two, relaxed in r²SCAN, lines them up. An alloy's conduction edge is the centre of its lowest unfolded valley.", "check_against_measurements": {"summary": "Against ten measured wurtzite junctions, all with GaN or ZnO as one side, changes in the barrier for holes were worse than predicting none. That comes from ScAlN on GaN, which missed a second-hand value (Jin et al., 2020, as quoted by Lonergan et al., 2026) by 0.79 eV. Our DFT code gives the same barrier within 0.01, and the cause is unchecked. Scandium was left out of these rules after that was seen. The other nine missed by 0.07 on average, where their measured barriers average only 0.11 and none is over 0.25, so they miss the bar too. Of four barriers for electrons, two came out at about half the measured value, and one at over twice it. Larger barriers are unchecked, and the gaps weren't scored.", "properties": {"barrier for electrons": {"bar": "missed, with only four measured junctions against the six needed, which were 0.18 eV off on barriers that average 0.33", "least_change_taken_as_resolved": "0.35 eV"}, "barrier for holes": {"bar": "missed, with an error in a change of 0.25 eV, or 0.09 without one junction with scandium, where predicting no change has 0.17 and the bar is half of that", "least_change_taken_as_resolved": "0.35 eV"}}, "failed": {"barrier for holes, counting one junction with scandium, which was then left out of the family": "an error in a change of 0.25 eV, against a bar of 0.09 and 0.17 for predicting no change"}}, "limits": "The atoms are at rest and the interfaces abrupt. Each layer is taken as coherent and uniform, whether or not it could be grown so. This method's gaps are mostly too small, by up to about 0.3 eV in cubic III–V compounds, 0.5 in cubic II–VI ones and 0.9 in ZnO, so it can close a narrow gap that is really open. On this polar face the layers' polarisation gives them fields. The barriers are the steps at the interfaces, without those. An alloy's small cell can split its top valence bands without any strain, which lifts its valence edge. The small cell also mixes the valleys, so the conduction edge can lie 0.3 eV above the cell's lowest level, and is then uncertain by about 0.1. The line-up is the mean over two cuts of the alloy's cell, of which the first is shown.", "definition": "A barrier is the step in energy that a carrier meets in passing from the first layer into the second, as the mean of the superlattice's two interfaces. For electrons it is the second layer's conduction edge less the first's, and for holes the first layer's valence edge less the second's.", "barriers_eV": {"HSE06": {"electrons": 0.833, "holes": 0.363}, "HSE06 with spin–orbit coupling": {"electrons": 0.833, "holes": 0.365}}, "alignment_as_calculated": "of type I, with both carriers in the first layer", "fields_along_0001_in_the_superlattices_layers_MV_per_cm": [-3.6, 3.7], "first_layer": {"material": "Al0.0625Ga0.9375N", "cell": "one special quasirandom structure of 32 atoms", "unstrained_a_by_Vegards_law_A": 3.177, "mean_strain_in_plane_percent": 0.16, "strain_along_growth_axis_percent": -0.05, "mean_tensile_stress_in_plane_GPa": 0.8, "mean_bond_lengths_A": {"Al–N": 1.897, "Ga–N": 1.948}, "band_gap_eV": {"HSE06": 3.349, "HSE06 with spin–orbit coupling": 3.346}, "HSE06_valleys_above_conduction_edge_eV": {"Γ": [0.0], "U": [2.1, 2.1, 2.1], "K": [2.98], "M": [3.01, 3.01, 3.01]}, "r2SCAN_splitting_of_top_two_valence_bands_by_strain_and_the_cells_low_symmetry_eV": 0.004, "structure_before_relaxing": {"cell_A": [[6.364, 0.0, 0.0], [-3.182, 5.511, 0.0], [0.0, 0.0, 10.326]], "symbols": ["Al", "N", "Ga", "N", "Ga", "N", "Ga", "N", "Ga", "N", "Ga", "N", "Ga", "N", "Ga", "N", "Ga", "N", "Ga", "N", "Ga", "N", "Ga", "N", "Ga", "N", "Ga", "N", "Ga", "N", "Ga", "N"], "positions_A": [[0.0, 1.837, 1.291], [0.0, 1.837, 3.227], [1.591, 0.919, 3.872], [1.591, 0.919, 0.645], [0.0, 1.837, 6.454], [0.0, 1.837, 8.39], [1.591, 0.919, 9.035], [1.591, 0.919, 5.809], [-1.591, 4.593, 1.291], [-1.591, 4.593, 3.227], [0.0, 3.674, 3.872], [0.0, 3.674, 0.645], [-1.591, 4.593, 6.454], [-1.591, 4.593, 8.39], [0.0, 3.674, 9.035], [0.0, 3.674, 5.809], [3.182, 1.837, 1.291], [3.182, 1.837, 3.227], [4.773, 0.919, 3.872], [4.773, 0.919, 0.645], [3.182, 1.837, 6.454], [3.182, 1.837, 8.39], [4.773, 0.919, 9.035], [4.773, 0.919, 5.809], [1.591, 4.593, 1.291], [1.591, 4.593, 3.227], [3.182, 3.674, 3.872], [3.182, 3.674, 0.645], [1.591, 4.593, 6.454], [1.591, 4.593, 8.39], [3.182, 3.674, 9.035], [3.182, 3.674, 5.809]]}, "structure_after_relaxing": {"cell_A": [[6.364, 0.0, 0.0], [-3.182, 5.511, 0.0], [0.0, 0.0, 10.33]], "symbols": ["Al", "N", "Ga", "N", "Ga", "N", "Ga", "N", "Ga", "N", "Ga", "N", "Ga", "N", "Ga", "N", "Ga", "N", "Ga", "N", "Ga", "N", "Ga", "N", "Ga", "N", "Ga", "N", "Ga", "N", "Ga", "N"], "positions_A": [[-0.0, 1.837, 1.282], [-0.0, 1.837, 3.179], [1.585, 0.922, 3.859], [1.556, 0.939, 0.671], [0.0, 1.837, 6.452], [-0.0, 1.837, 8.399], [1.588, 0.92, 9.043], [1.589, 0.92, 5.811], [-1.59, 4.594, 1.284], [-1.591, 4.593, 3.234], [-0.0, 3.667, 3.859], [0.0, 3.634, 0.671], [-1.589, 4.594, 6.45], [-1.588, 4.594, 8.404], [-0.0, 3.671, 9.043], [-0.0, 3.672, 5.811], [3.182, 1.836, 1.284], [3.182, 1.837, 3.234], [4.779, 0.922, 3.859], [4.808, 0.939, 0.671], [3.182, 1.835, 6.45], [3.182, 1.834, 8.404], [4.776, 0.92, 9.043], [4.775, 0.92, 5.811], [1.59, 4.594, 1.284], [1.591, 4.593, 3.234], [3.182, 3.674, 3.868], [3.182, 3.674, 0.65], [1.589, 4.594, 6.45], [1.588, 4.594, 8.404], [3.182, 3.674, 9.033], [3.182, 3.674, 5.82]]}}, "second_layer": {"material": "Al0.75Ga0.25N", "cell": "one special quasirandom structure of 32 atoms", "unstrained_a_by_Vegards_law_A": 3.122, "mean_strain_in_plane_percent": 1.92, "strain_along_growth_axis_percent": -0.91, "mean_tensile_stress_in_plane_GPa": 8.8, "mean_bond_lengths_A": {"Al–N": 1.91, "Ga–N": 1.961}, "band_gap_eV": {"HSE06": 4.545, "HSE06 with spin–orbit coupling": 4.544}, "HSE06_valleys_above_conduction_edge_eV": {"Γ": [0.0], "U": [1.35, 1.35, 1.35], "K": [1.8], "M": [1.9, 1.92, 1.9]}, "r2SCAN_splitting_of_top_two_valence_bands_by_strain_and_the_cells_low_symmetry_eV": 0.31, "structure_before_relaxing": {"cell_A": [[6.364, 0.0, 0.0], [-3.182, 5.511, 0.0], [0.0, 0.0, 9.932]], "symbols": ["Al", "N", "Al", "N", "Al", "N", "Ga", "N", "Al", "N", "Ga", "N", "Al", "N", "Al", "N", "Al", "N", "Al", "N", "Al", "N", "Ga", "N", "Al", "N", "Al", "N", "Ga", "N", "Al", "N"], "positions_A": [[0.0, 1.837, 1.241], [0.0, 1.837, 3.104], [1.591, 0.919, 3.724], [1.591, 0.919, 0.621], [0.0, 1.837, 6.207], [0.0, 1.837, 8.07], [1.591, 0.919, 8.69], [1.591, 0.919, 5.587], [-1.591, 4.593, 1.241], [-1.591, 4.593, 3.104], [0.0, 3.674, 3.724], [0.0, 3.674, 0.621], [-1.591, 4.593, 6.207], [-1.591, 4.593, 8.07], [0.0, 3.674, 8.69], [0.0, 3.674, 5.587], [3.182, 1.837, 1.241], [3.182, 1.837, 3.104], [4.773, 0.919, 3.724], [4.773, 0.919, 0.621], [3.182, 1.837, 6.207], [3.182, 1.837, 8.07], [4.773, 0.919, 8.69], [4.773, 0.919, 5.587], [1.591, 4.593, 1.241], [1.591, 4.593, 3.104], [3.182, 3.674, 3.724], [3.182, 3.674, 0.621], [1.591, 4.593, 6.207], [1.591, 4.593, 8.07], [3.182, 3.674, 8.69], [3.182, 3.674, 5.587]]}, "structure_after_relaxing": {"cell_A": [[6.364, 0.0, 0.0], [-3.182, 5.511, 0.0], [0.0, 0.0, 9.955]], "symbols": ["Al", "N", "Al", "N", "Al", "N", "Ga", "N", "Al", "N", "Ga", "N", "Al", "N", "Al", "N", "Al", "N", "Al", "N", "Al", "N", "Ga", "N", "Al", "N", "Al", "N", "Ga", "N", "Al", "N"], "positions_A": [[0.001, 1.839, 1.231], [0.003, 1.797, 3.124], [1.591, 0.916, 3.706], [1.594, 0.921, 0.696], [0.0, 1.833, 6.184], [-0.001, 1.875, 8.082], [1.593, 0.921, 8.687], [1.591, 0.914, 5.62], [-1.593, 4.59, 1.22], [-1.627, 4.614, 3.115], [-0.002, 3.675, 3.7], [-0.003, 3.672, 0.652], [-1.596, 4.593, 6.197], [-1.594, 4.553, 8.104], [-0.006, 3.672, 8.695], [-0.035, 3.657, 5.651], [3.18, 1.842, 1.242], [3.179, 1.838, 3.145], [4.773, 0.919, 3.694], [4.77, 0.923, 0.706], [3.183, 1.839, 6.17], [3.182, 1.88, 8.071], [4.77, 0.928, 8.699], [4.774, 0.955, 5.598], [1.593, 4.588, 1.216], [1.626, 4.609, 3.118], [3.184, 3.674, 3.698], [3.185, 3.668, 0.65], [1.598, 4.593, 6.197], [1.593, 4.555, 8.16], [3.187, 3.671, 8.699], [3.219, 3.657, 5.595]]}}, "superlattice_before_relaxing": {"cell_A": [[6.364, 0.0, 0.0], [-3.182, 5.511, 0.0], [0.0, 0.0, 30.428]], "symbols": ["Al", "N", "Ga", "N", "Ga", "N", "Ga", "N", "Ga", "N", "Ga", "N", "Ga", "N", "Ga", "N", "Ga", "N", "Ga", "N", "Ga", "N", "Ga", "N", "Ga", "N", "Ga", "N", "Ga", "N", "Ga", "N", "Al", "N", "Ga", "N", "Ga", "N", "Ga", "N", "Ga", "N", "Ga", "N", "Ga", "N", "Ga", "N", "Al", "N", "Al", "N", "Al", "N", "Ga", "N", "Al", "N", "Ga", "N", "Al", "N", "Al", "N", "Al", "N", "Al", "N", "Al", "N", "Ga", "N", "Al", "N", "Al", "N", "Ga", "N", "Al", "N", "Al", "N", "Al", "N", "Al", "N", "Ga", "N", "Al", "N", "Al", "N", "Al", "N", "Al", "N"], "positions_A": [[-0.0, 1.837, 1.282], [-0.0, 1.837, 3.179], [1.585, 0.922, 3.859], [1.556, 0.939, 0.671], [0.0, 1.837, 6.452], [-0.0, 1.837, 8.399], [1.588, 0.92, 9.043], [1.589, 0.92, 5.811], [-1.59, 4.594, 1.284], [-1.591, 4.593, 3.234], [-0.0, 3.667, 3.859], [-0.0, 3.634, 0.671], [-1.589, 4.594, 6.45], [-1.588, 4.594, 8.404], [-0.0, 3.671, 9.043], [-0.0, 3.672, 5.811], [3.182, 1.836, 1.284], [3.182, 1.837, 3.234], [4.779, 0.922, 3.859], [4.808, 0.939, 0.671], [3.182, 1.835, 6.45], [3.182, 1.834, 8.404], [4.776, 0.92, 9.043], [4.775, 0.92, 5.811], [1.59, 4.594, 1.284], [1.591, 4.593, 3.234], [3.182, 3.674, 3.868], [3.182, 3.674, 0.65], [1.589, 4.594, 6.45], [1.588, 4.594, 8.404], [3.182, 3.674, 9.033], [3.182, 3.674, 5.82], [-0.0, 1.837, 11.612], [-0.0, 1.837, 13.509], [1.585, 0.922, 14.189], [1.556, 0.939, 11.001], [-1.59, 4.594, 11.615], [-1.591, 4.593, 13.565], [-0.0, 3.667, 14.189], [-0.0, 3.634, 11.001], [3.182, 1.836, 11.615], [3.182, 1.837, 13.565], [4.779, 0.922, 14.189], [4.808, 0.939, 11.001], [1.59, 4.594, 11.615], [1.591, 4.593, 13.565], [3.182, 3.674, 14.199], [3.182, 3.674, 10.98], [0.001, 1.839, 16.726], [0.003, 1.797, 18.62], [1.591, 0.916, 19.202], [1.594, 0.921, 16.191], [0.0, 1.833, 21.679], [-0.001, 1.875, 23.577], [1.593, 0.921, 24.183], [1.591, 0.914, 21.115], [-1.593, 4.59, 16.715], [-1.627, 4.614, 18.611], [-0.002, 3.675, 19.196], [-0.003, 3.672, 16.148], [-1.596, 4.593, 21.692], [-1.594, 4.553, 23.599], [-0.006, 3.672, 24.19], [-0.035, 3.657, 21.147], [3.18, 1.842, 16.737], [3.179, 1.838, 18.64], [4.773, 0.919, 19.19], [4.77, 0.923, 16.201], [3.183, 1.839, 21.666], [3.182, 1.88, 23.566], [4.77, 0.928, 24.195], [4.774, 0.955, 21.094], [1.593, 4.588, 16.711], [1.626, 4.609, 18.613], [3.184, 3.674, 19.194], [3.185, 3.668, 16.145], [1.598, 4.593, 21.693], [1.593, 4.555, 23.655], [3.187, 3.671, 24.194], [3.219, 3.657, 21.09], [0.001, 1.839, 26.681], [0.003, 1.797, 28.575], [1.591, 0.916, 29.157], [1.594, 0.921, 26.146], [-1.593, 4.59, 26.67], [-1.627, 4.614, 28.565], [-0.002, 3.675, 29.15], [-0.003, 3.672, 26.102], [3.18, 1.842, 26.692], [3.179, 1.838, 28.595], [4.773, 0.919, 29.145], [4.77, 0.923, 26.156], [1.593, 4.588, 26.666], [1.626, 4.609, 28.568], [3.184, 3.674, 29.149], [3.185, 3.668, 26.1]]}, "superlattice_after_relaxing": {"cell_A": [[6.364, 0.0, 0.0], [-3.182, 5.511, 0.0], [0.0, 0.0, 30.428]], "symbols": ["Al", "N", "Ga", "N", "Ga", "N", "Ga", "N", "Ga", "N", "Ga", "N", "Ga", "N", "Ga", "N", "Ga", "N", "Ga", "N", "Ga", "N", "Ga", "N", "Ga", "N", "Ga", "N", "Ga", "N", "Ga", "N", "Al", "N", "Ga", "N", "Ga", "N", "Ga", "N", "Ga", "N", "Ga", "N", "Ga", "N", "Ga", "N", "Al", "N", "Al", "N", "Al", "N", "Ga", "N", "Al", "N", "Ga", "N", "Al", "N", "Al", "N", "Al", "N", "Al", "N", "Al", "N", "Ga", "N", "Al", "N", "Al", "N", "Ga", "N", "Al", "N", "Al", "N", "Al", "N", "Al", "N", "Ga", "N", "Al", "N", "Al", "N", "Al", "N", "Al", "N"], "positions_A": [[-0.0, 1.829, 1.267], [-0.0, 1.832, 3.172], [1.586, 0.922, 3.846], [1.555, 0.938, 0.64], [0.0, 1.837, 6.443], [0.0, 1.837, 8.401], [1.588, 0.919, 9.04], [1.59, 0.92, 5.81], [-1.597, 4.598, 1.275], [-1.594, 4.593, 3.232], [0.0, 3.665, 3.84], [0.0, 3.635, 0.701], [-1.588, 4.593, 6.44], [-1.588, 4.594, 8.406], [0.0, 3.671, 9.04], [0.0, 3.671, 5.806], [3.182, 1.835, 1.26], [3.182, 1.836, 3.223], [4.779, 0.922, 3.847], [4.809, 0.938, 0.638], [3.182, 1.834, 6.444], [3.182, 1.833, 8.409], [4.776, 0.919, 9.04], [4.775, 0.92, 5.81], [1.597, 4.598, 1.275], [1.594, 4.593, 3.232], [3.182, 3.672, 3.858], [3.182, 3.675, 0.623], [1.588, 4.593, 6.44], [1.588, 4.594, 8.406], [3.182, 3.674, 9.028], [3.182, 3.673, 5.82], [-0.0, 1.837, 11.613], [-0.001, 1.838, 13.518], [1.585, 0.923, 14.191], [1.555, 0.939, 11.008], [-1.589, 4.593, 11.615], [-1.591, 4.593, 13.575], [0.0, 3.667, 14.198], [0.0, 3.633, 11.008], [3.182, 1.836, 11.612], [3.182, 1.837, 13.571], [4.778, 0.923, 14.193], [4.809, 0.939, 11.008], [1.589, 4.593, 11.615], [1.59, 4.593, 13.575], [3.182, 3.673, 14.203], [3.182, 3.675, 10.986], [0.001, 1.833, 16.722], [0.002, 1.794, 18.611], [1.591, 0.917, 19.204], [1.59, 0.922, 16.158], [0.001, 1.833, 21.686], [0.0, 1.876, 23.578], [1.594, 0.921, 24.195], [1.591, 0.916, 21.11], [-1.594, 4.597, 16.715], [-1.627, 4.617, 18.603], [-0.003, 3.675, 19.197], [0.0, 3.671, 16.169], [-1.597, 4.593, 21.696], [-1.594, 4.553, 23.598], [-0.007, 3.673, 24.201], [-0.035, 3.657, 21.143], [3.181, 1.836, 16.724], [3.18, 1.835, 18.625], [4.772, 0.921, 19.196], [4.774, 0.921, 16.162], [3.182, 1.841, 21.672], [3.181, 1.881, 23.566], [4.77, 0.928, 24.204], [4.774, 0.957, 21.092], [1.594, 4.596, 16.719], [1.626, 4.614, 18.611], [3.185, 3.674, 19.19], [3.181, 3.672, 16.166], [1.598, 4.593, 21.701], [1.593, 4.554, 23.657], [3.188, 3.671, 24.205], [3.219, 3.657, 21.083], [0.0, 1.84, 26.693], [0.001, 1.799, 28.578], [1.588, 0.92, 29.167], [1.594, 0.92, 26.152], [-1.592, 4.589, 26.687], [-1.625, 4.612, 28.579], [0.0, 3.672, 29.179], [-0.004, 3.672, 26.106], [3.181, 1.842, 26.707], [3.181, 1.837, 28.604], [4.776, 0.919, 29.165], [4.77, 0.923, 26.159], [1.592, 4.588, 26.681], [1.624, 4.611, 28.575], [3.182, 3.674, 29.162], [3.185, 3.669, 26.105]]}, "run_times": ["r²SCAN+rVV10 relaxation of a strained layer in VASP, 2 runs (32 atoms): 1,335 to 1,405 s each on 16 vCPUs (AMD EPYC, Intel Xeon).", "r²SCAN and HSE06 levels of a strained layer in VASP, 2 runs (32 atoms): 1,510 to 3,605 s each on 16 vCPUs (AMD EPYC).", "r²SCAN levels of a strained layer, without and with spin–orbit coupling, in VASP, 2 runs (32 atoms): 864 to 894 s each on 16 vCPUs (AMD EPYC, Intel Xeon).", "r²SCAN relaxation of the superlattice in VASP, 2 runs (96 atoms): 1,237 to 1,319 s each on 60 vCPUs (AMD EPYC)."]}